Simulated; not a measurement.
{"formula": "Ba2HoInSe5", "space_group": "Cmc2_1", "property": "large polarons", "method": {"name": "r²SCAN+rVV10, by Fröhlich's model and Feynman's solution of it, from the band masses, the Born charges and the vibrations at Γ, with the response to a field in r²SCAN", "program": "our DFT code", "known_error": "In our tests on six simple semiconductors and halides, the electrons' coupling lay within 20% of the value that follows from measurements in five (listed by Devreese, arXiv:cond-mat/0004497) and was half of it in CuCl (whose measured phonon we took from memory), and holes, edges of d or f bands and compounds of Pb, Bi or Po weren't tested; none of those tests used our PAW files with 4f in the core."}, "notes": ["Spin–orbit coupling is left out. Where an edge is made of the levels of In or Se, other than s levels, it can change that carrier's mass severalfold, and the other values change with the mass.", "With 4f held in the core, the band edges are those of the other electrons, and the real crystal may have a 4f level between them.", "Masses are in electron masses, at the polar phonons' energy from each band edge, and α is the Fröhlich coupling. The model leaves out short-range forces, which can trap a carrier whatever its α.", "The remaining notes are on the crystal's structure and ground state.", "Ho is calculated as trivalent, with its 4f electrons held in the core, so their moment and levels are left out. Its PAW file is pslibrary's, regenerated with an added f projector that was set by agreement with VASP.", "The gap in r²SCAN+rVV10 is typically 20 to 30% too narrow, by our tests."], "values": {"electron_frohlich_coupling": 1.14, "electron_polaron_binding_meV": 25, "electron_polaron_mass_m_e": 0.31, "hole_frohlich_coupling": 2.09, "hole_polaron_binding_meV": 46, "hole_polaron_mass_m_e": 1.3, "mean_longitudinal_polar_phonon_meV": 21}, "structure": {"cell": {"a": 4.256, "b": 18.779, "c": 13.309}, "sites": [["Ba", "4a", 0, 0.1175, 0], ["Ba", "4a", 0, 0.1329, 0.3686], ["Ho", "4a", 0, 0.2109, 0.6643], ["In", "4a", 0, 0.448, 0.2446], ["Se", "4a", 0, 0.0506, 0.6308], ["Se", "4a", 0, 0.2911, 0.0255], ["Se", "4a", 0, 0.3125, 0.3121], ["Se", "4a", 0, 0.356, 0.6815], ["Se", "4a", 0, 0.495, 0.9161]], "relaxed_in": "r²SCAN+rVV10", "starting_structure": "a calculated one from the Open Quantum Materials Database"}, "ground_state": {"method": "r²SCAN+rVV10", "program": "our DFT code", "energy_above_hull_meV_per_atom": 0, "magnetic_order_without_4f_moments": "none"}, "notes_on_the_results": {"notes": ["ε∞ is 6.12 and ε₀ is 13.1, and 1/ε∞ − 1/ε₀, as a mean over directions, is 0.0871. The longitudinal polar modes that screen most lie between 14 and 30 meV.", "Electrons, at Γ: the conductivity mass is 0.25, and α uses ⟨√m⟩² = 0.26. Summed over the polar modes, α is 1.14, and with a mean phonon of 21 meV the length √(ħ/2mω) is 26.4 Å. The polaron is bound by 24.5 meV, and its mass is 0.31.", "Holes, at Γ: the conductivity mass is 0.72, and α uses ⟨√m⟩² = 0.89. Summed over the polar modes, α is 2.09, and with a mean phonon of 21 meV the length √(ħ/2mω) is 14.2 Å. The polaron is bound by 45.7 meV, and its mass is 1.3. With the band's anisotropy, the coupling adds to the polaron's mass, to first order, as α = 3.00 would in a round band. By direction and band, the masses run from about 0.22 to 2.3 or more, so one mass stands for them only roughly. The band is no ellipsoid, and by a rough estimate its warping could change the polaron's mass by a tenth to a fifth.", "Each band within 0.12 eV of an edge is calculated out to 0.4 Å⁻¹ from it, and interpolated smoothly between the calculated directions. The conductivity mass is from the carriers' mean squared speed in those bands, by Boltzmann's weights. Their kT is set to two fifths of the phonons' energy, so that a parabolic band's current would be carried at that energy.", "For the coupling and the range of masses, a band is taken as a parabola in each direction, which understates α and the polaron's mass where it flattens further out. Where it doesn't reach the phonons' energy, the parabola is fitted where it comes nearest to that, and is rough. In the coupling, a split-off band counts by its Boltzmann factor at 300 K, or is left out if it's over 0.04 eV away and flat in some direction. A polaron's mass is the conductivity mass times the factor that Feynman's whole solution gives for the ellipsoid that best fits its band."]}, "run_times": {"this_property": ["Our DFT code, r²SCAN+rVV10 finite-difference Γ-point phonons with their ground state (18 atoms, 40 k-points): 36 min on 16 vCPUs (Intel Xeon).", "Our DFT code, r²SCAN DFPT permittivity and Born charges with their ground state, 2 runs (18 atoms): 7.7 min (40 k-points, 80-point k-mesh for the field's response in a reduced basis) and 17 min (120 k-points, 576-point k-mesh for the field's response in a reduced basis) on 16 vCPUs.", "Our DFT code, r²SCAN+rVV10 single point with band energies (18 atoms, 20 k-points, bands at 56 k-points): 20 s on 16 vCPUs (AMD EPYC).", "Together these used 16 vCPU-hours."]}}